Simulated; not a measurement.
{"material": "SrZr₀.₂₅Sn₀.₇₅O₃/Sr₀.₅Pb₀.₅Zr₀.₅Ti₀.₅O₃ on Sr₀.₅Pb₀.₅Zr₀.₅Ti₀.₅O₃(001)", "family": "junctions of perovskite oxides", "design": {"substrate": "Sr0.5Pb0.5Zr0.5Ti0.5O3", "face": "001", "first": "SrZr0.25Sn0.75O3", "second": "Sr0.5Pb0.5Zr0.5Ti0.5O3"}, "junction": "SrZr₀.₂₅Sn₀.₇₅O₃/Sr₀.₅Pb₀.₅Zr₀.₅Ti₀.₅O₃ on Sr₀.₅Pb₀.₅Zr₀.₅Ti₀.₅O₃(001)", "structure": "perovskite", "substrate": "Sr₀.₅Pb₀.₅Zr₀.₅Ti₀.₅O₃", "face": "(001)", "method": {"program": "dft", "version": "0.2.0 for most permittivities and relaxations of superlattices", "settings": "PAW at 520 eV. Each layer is relaxed in r²SCAN as a strained bulk crystal. Its band edges are those of a dielectric-dependent hybrid, which is PBE0 with its share of exact exchange set once to the inverse of the layer's electronic permittivity in r²SCAN. r²SCAN adds the shifts from a finer k-mesh and from spin–orbit coupling. The potentials at the atoms of an r²SCAN superlattice line up the two layers, whose middles are held while the interfaces relax, and the barriers are the mean of its two interfaces'."}, "check_against_measurements": {"summary": "The barrier for holes was compared with five measured junctions (Schafranek et al., 2011; Treske et al., 2015; Baniecki et al., 2017; Kim et al., 2019; Hoffmann et al., 2026), which are too few for a verdict. Two of the five are photoemission values that their authors think 0.3 and 0.4 eV too small, and two more junctions were left out since laboratories disagree. Its mean error was 0.58 eV in a value, more than the measured values' mean size of 0.34 eV, and 0.43 eV in a change between two junctions, which beats predicting no change (0.73 eV) only through one of the five. Two barriers calculated as 1.1 eV were measured as 0.16 and 0.30 eV, and one calculated as −0.54 eV as 0.15 eV. HSE06, which hadn't been chosen beforehand, did better on the same five, with 0.37 eV in a value and 0.16 eV in a change. The barrier for electrons did worse than predicting no change, with a mean error of 1.2 eV on six junctions, whose values were derived from valence offsets and gaps, or from tunnelling fits that their authors call underestimates (Kim et al., 2017 and 2019; Cho et al., 2021). Alloys and the gaps are unchecked.", "properties": {"barrier for holes": {"bar": "missed, with too few cases, an error in a change of 0.43 eV, against a bar of 0.35 and 0.73 for predicting no change, and an error in a value of 0.58 eV, against a bar of 0.17", "least_change_taken_as_resolved": "0.75 eV"}}, "failed": {"barrier for electrons": "an error in a change of 0.83 eV, against a bar of 0.13 and 0.27 for predicting no change"}}, "warnings": "An alloy is one small ordered cell, the interfaces are undoped, and the atoms don't vibrate. Whether a layer could be grown, or would relax its strain, separate or take another structure, is untested. Each bulk layer keeps a centre of inversion, so a ferroelectric is calculated unpolarised. The superlattice's free planes can polarise. In five junctions with a titanate, barring their moves in the plane changed the r²SCAN line-up by up to 0.05 eV. Relaxed in the DFT code's r²SCAN, eleven alloys' lattice constants lay from 0.1% below to 0.8% above the interpolated ones, so an alloy's strains can be out by that much. Two B cations in equal amounts are in rock-salt order, whose gap may be far from a random alloy's. The layers share an AO plane at one interface and a BO₂ plane at the other, and the barriers are the mean of the two. Those planes leave no charge even where the cations' valences differ, so any electron gas is left out.", "definitions": "The barrier for electrons is the second layer's conduction edge less the first's, and that for holes is the first's valence edge less the second's. Of the four methods, the last is the result, and the only one that the check against measurements speaks of. The substrate only sets the lattice in the plane. Strain is positive under tension, against a lattice that in an alloy is interpolated linearly between calculated ones.", "barriers_from_the_first_layer_into_the_second_eV": {"r²SCAN": {"electrons": -0.573, "holes": -0.828}, "HSE06": {"electrons": -0.343, "holes": -1.188}, "dielectric-dependent hybrid": {"electrons": -0.598, "holes": -1.563}, "that hybrid with spin–orbit coupling": {"electrons": -0.631, "holes": -1.572}}, "calculated_alignment": "straddling (type I)", "layers": [{"material": "SrZr₀.₂₅Sn₀.₇₅O₃", "is_an_ordered_model_of_an_alloy": true, "strains_along_the_cell_vectors_in_the_plane_percent": [-1.03, -1.03], "principal_strains_in_the_plane_percent": [-1.03, -1.03], "strain_along_the_growth_percent": 0.79, "mean_bonds_A": {"Zr–O": 2.078, "Sn–O": 2.055}, "mean_B_O_B_angles_degrees": {"in the plane": 157.2, "across the plane": 159.9}, "electronic_permittivity_r2scan": 3.97, "share_of_exact_exchange": 0.252, "orbitals_of_the_edges_r2scan": {"valence": {"O 2p": 0.992, "Sr 4p": 0.005}, "conduction": {"O 2s": 0.234, "O 2p": 0.199, "Zr 5s": 0.027, "Zr 4d": 0.008, "Sn 5s": 0.404, "Sr 4s": 0.009, "Sr 5s": 0.115}}, "gap_eV": {"r²SCAN": 3.751, "HSE06": 4.714, "dielectric-dependent hybrid": 5.476, "that hybrid with spin–orbit coupling": 5.481}, "structure_before_relaxing_A": {"symbols": ["O", "O", "O", "O", "O", "O", "O", "O", "O", "O", "O", "O", "Zr", "Sn", "Sn", "Sn", "Sr", "Sr", "Sr", "Sr"], "cell": [[5.686, 0.0, 0.0], [0.0, 5.686, 0.0], [0.0, 0.0, 8.17548]], "positions": [[1.27935, 1.56365, -0.204378], [4.12235, 1.27935, 0.204378], [1.56365, 4.40665, -0.204378], [4.40665, 4.12235, 0.204378], [0.284312, 0.0, 2.04387], [2.558688, 2.843, 2.04387], [1.27935, 1.56365, 4.292119], [4.12235, 1.27935, 3.883362], [1.56365, 4.40665, 4.292119], [4.40665, 4.12235, 3.883362], [-0.284312, 0.0, 6.13161], [3.127312, 2.843, 6.13161], [0.0, 0.0, 0.0], [2.843, 2.843, 0.0], [0.0, 0.0, 4.08774], [2.843, 2.843, 4.08774], [2.843, 0.0, 2.04387], [0.0, 2.843, 2.04387], [2.843, 0.0, 6.13161], [0.0, 2.843, 6.13161]]}, "structure_after_relaxing_A": {"symbols": ["O", "O", "O", "O", "O", "O", "O", "O", "O", "O", "O", "O", "Zr", "Sn", "Sn", "Sn", "Sr", "Sr", "Sr", "Sr"], "cell": [[5.686, 0.0, 0.0], [0.0, 5.686, 0.0], [-0.002459, 0.021312, 8.189257]], "positions": [[1.210384, 1.675251, 7.929201], [4.028246, 1.210156, 0.260033], [1.655295, 4.497156, 7.929224], [4.473157, 4.032062, 0.260057], [0.341892, 0.068364, 2.067976], [2.471158, 2.92547, 2.057499], [1.218093, 1.635195, 4.375928], [4.05819, 1.230505, 3.807544], [1.625351, 4.476807, 4.381713], [4.465448, 4.072117, 3.813329], [5.341649, -0.047051, 6.121281], [3.212383, 2.781843, 6.131758], [-0.0, 0.0, -0.0], [2.843, 2.843, 0.0], [-0.001229, 0.010656, 4.094629], [2.841771, 2.853656, 4.094629], [2.8652, -0.148053, 2.062872], [-0.034917, 2.703606, 2.06614], [2.818341, 0.169365, 6.126385], [0.032458, 3.003706, 6.123117]]}}, {"material": "Sr₀.₅Pb₀.₅Zr₀.₅Ti₀.₅O₃", "is_an_ordered_model_of_an_alloy": true, "strains_along_the_cell_vectors_in_the_plane_percent": [0.0, 0.0], "principal_strains_in_the_plane_percent": [0.0, 0.0], "strain_along_the_growth_percent": 0.03, "mean_bonds_A": {"Zr–O": 2.092, "Ti–O": 1.97}, "mean_B_O_B_angles_degrees": {"in the plane": 164.2, "across the plane": 163.1}, "electronic_permittivity_r2scan": 5.7, "share_of_exact_exchange": 0.176, "orbitals_of_the_edges_r2scan": {"valence": {"O 2p": 0.763, "Pb 6s": 0.231}, "conduction": {"O 2p": 0.013, "Zr 4d": 0.245, "Ti 3d": 0.706, "Pb 6p": 0.032}}, "gap_eV": {"r²SCAN": 2.35, "HSE06": 3.183, "dielectric-dependent hybrid": 3.315, "that hybrid with spin–orbit coupling": 3.277}, "structure_before_relaxing_A": {"symbols": ["O", "O", "O", "O", "O", "O", "O", "O", "O", "O", "O", "O", "Zr", "Ti", "Ti", "Zr", "Sr", "Pb", "Sr", "Pb"], "cell": [[5.686, 0.0, 0.0], [0.0, 5.686, 0.0], [0.0, 0.0, 8.042]], "positions": [[1.27935, 1.56365, -0.20103], [4.12235, 1.27935, 0.20103], [1.56365, 4.40665, -0.20103], [4.40665, 4.12235, 0.20103], [0.284328, 0.0, 2.0105], [2.558672, 2.843, 2.0105], [1.27935, 1.56365, 4.22203], [4.12235, 1.27935, 3.81997], [1.56365, 4.40665, 4.22203], [4.40665, 4.12235, 3.81997], [-0.284328, 0.0, 6.0315], [3.127328, 2.843, 6.0315], [0.0, 0.0, 0.0], [2.843, 2.843, 0.0], [0.0, 0.0, 4.021], [2.843, 2.843, 4.021], [2.843, 0.0, 2.0105], [0.0, 2.843, 2.0105], [2.843, 0.0, 6.0315], [0.0, 2.843, 6.0315]]}, "structure_after_relaxing_A": {"symbols": ["O", "O", "O", "O", "O", "O", "O", "O", "O", "O", "O", "O", "Zr", "Ti", "Ti", "Zr", "Sr", "Pb", "Sr", "Pb"], "cell": [[5.686, 0.0, 0.0], [0.0, 5.686, 0.0], [-0.01592, -0.014329, 8.044632]], "positions": [[1.352737, 1.549162, 7.782938], [4.08154, 1.325033, 0.177423], [1.58854, 4.346638, 7.867209], [4.317343, 4.12251, 0.261694], [0.29173, 0.066628, 2.073301], [2.546623, 2.819767, 1.949273], [1.271837, 1.469246, 4.282086], [4.169094, 1.240697, 3.841975], [1.500986, 4.430974, 4.202657], [4.398243, 4.202425, 3.762546], [5.378349, -0.080957, 5.971331], [3.123456, 2.851905, 6.095359], [-0.0, 0.0, -0.0], [2.843, 2.843, 0.0], [-0.00796, -0.007164, 4.022316], [2.83504, 2.835836, 4.022316], [2.854532, -0.073076, 2.008074], [-0.034452, 2.784831, 2.013736], [2.815548, 0.058748, 6.036558], [0.018531, 2.88684, 6.030896]]}}], "superlattice": {"thicknesses_A": {"Sr₀.₅Pb₀.₅Zr₀.₅Ti₀.₅O₃": 22.1, "SrZr₀.₂₅Sn₀.₇₅O₃": 26.6}, "atoms_held": [1, 3, 6, 8, 11, 14, 17, 20, 23, 26, 29, 31, 34, 36, 39, 42, 45, 48, 51, 53, 56, 59, 63, 66, 70, 73, 76, 79, 82, 85, 89, 92, 95, 98, 102, 105, 108, 111, 115, 118], "structure_before_relaxing_A": {"symbols": ["O", "O", "O", "O", "O", "O", "O", "O", "O", "O", "O", "O", "O", "O", "O", "O", "O", "O", "O", "O", "O", "O", "O", "O", "O", "O", "O", "O", "O", "O", "O", "O", "O", "Zr", "Zr", "Zr", "Ti", "Ti", "Ti", "Ti", "Ti", "Zr", "Zr", "Zr", "Sr", "Sr", "Sr", "Pb", "Pb", "Pb", "Sr", "Sr", "Pb", "Pb", "Pb", "O", "O", "O", "O", "O", "O", "O", "O", "O", "O", "O", "O", "O", "O", "O", "O", "O", "O", "O", "O", "O", "O", "O", "O", "O", "O", "O", "O", "O", "O", "O", "O", "O", "O", "O", "O", "O", "O", "O", "Zr", "Zr", "Zr", "Sn", "Sn", "Sn", "Sn", "Sn", "Sn", "Sn", "Sn", "Sn", "Sn", "Sr", "Sr", "Sr", "Sr", "Sr", "Sr", "Sr", "Sr", "Sr", "Sr", "Sr", "Sr", "Sr"], "cell": [[5.686, 0.0, 0.0], [0.0, 5.686, 0.0], [-0.051772, 0.029859, 48.737823]], "positions": [[1.316885, 1.59335, 48.476129], [1.352737, 1.549162, 7.782938], [1.336817, 1.534833, 15.82757], [4.06562, 1.310704, 8.222055], [4.0497, 1.296375, 16.266687], [1.552688, 4.390826, 48.5604], [1.58854, 4.346638, 7.867209], [1.57262, 4.332309, 15.911841], [4.301423, 4.108181, 8.306326], [4.285503, 4.093852, 16.350958], [0.29173, 0.066628, 2.073301], [0.27581, 0.052299, 10.117933], [0.25989, 0.03797, 18.162565], [2.546623, 2.819767, 1.949273], [2.530703, 2.805438, 9.993905], [2.514783, 2.791109, 18.038537], [1.271837, 1.469246, 4.282086], [1.255917, 1.454917, 12.326718], [1.239997, 1.440588, 20.37135], [4.169094, 1.240697, 3.841975], [4.153174, 1.226368, 11.886607], [4.137254, 1.212039, 19.931239], [1.500986, 4.430974, 4.202657], [1.485066, 4.416645, 12.247289], [1.469146, 4.402316, 20.291921], [4.398243, 4.202425, 3.762546], [4.382323, 4.188096, 11.807178], [4.366403, 4.173767, 19.85181], [5.378349, 5.605043, 5.971331], [5.362429, 5.590714, 14.015963], [3.123456, 2.851905, 6.095359], [3.107536, 2.837576, 14.139991], [3.091616, 2.823247, 22.184623], [0.0, -0.0, -0.0], [5.67008, 5.671671, 8.044632], [5.65416, 5.657342, 16.089264], [2.82708, 2.828671, 8.044632], [2.81116, 2.814342, 16.089264], [5.67804, 5.678836, 4.022316], [5.66212, 5.664507, 12.066948], [5.6462, 5.650178, 20.11158], [2.83504, 2.835836, 4.022316], [2.81912, 2.821507, 12.066948], [2.8032, 2.807178, 20.11158], [2.854532, 5.612924, 2.008074], [2.838612, 5.598595, 10.052706], [2.822692, 5.584266, 18.097338], [5.651548, 2.784831, 2.013736], [5.635628, 2.770502, 10.058368], [5.619708, 2.756173, 18.103], [2.815548, 0.058748, 6.036558], [2.799628, 0.044419, 14.08119], [0.018531, 2.88684, 6.030896], [0.002611, 2.872511, 14.075528], [-0.013309, 2.858182, 22.12016], [1.168448, 1.619862, 23.909996], [1.165989, 1.641174, 32.099253], [1.16353, 1.662486, 40.28851], [3.983851, 1.176079, 24.430085], [3.981392, 1.197391, 32.619342], [3.978933, 1.218703, 40.808599], [4.028246, 1.210156, 0.260033], [1.613359, 4.441767, 23.910019], [1.6109, 4.463079, 32.099276], [1.608441, 4.484391, 40.288533], [4.428762, 3.997985, 24.430109], [4.426303, 4.019297, 32.619366], [4.423844, 4.040609, 40.808623], [4.473157, 4.032062, 0.260057], [0.297497, 0.034287, 26.238028], [0.295038, 0.055599, 34.427285], [0.292579, 0.076911, 42.616542], [2.426763, 2.891393, 26.227551], [2.424304, 2.912705, 34.416808], [2.421845, 2.934017, 42.606065], [1.173698, 1.601118, 28.54598], [1.171239, 1.62243, 36.735237], [1.16878, 1.643742, 44.924494], [4.013795, 1.196428, 27.977596], [4.011336, 1.21774, 36.166853], [4.008877, 1.239052, 44.35611], [1.580956, 4.44273, 28.551765], [1.578497, 4.464042, 36.741022], [1.576038, 4.485354, 44.930279], [4.421053, 4.03804, 27.983381], [4.418594, 4.059352, 36.172638], [4.416135, 4.080664, 44.361895], [5.299713, 5.58356, 22.102076], [5.297254, 5.604872, 30.291333], [5.294795, 5.626184, 38.48059], [5.292336, 5.647496, 46.669847], [3.167988, 2.747766, 30.30181], [3.165529, 2.769078, 38.491067], [3.16307, 2.79039, 46.680324], [5.641605, 5.651923, 24.170052], [5.639146, 5.673235, 32.359309], [5.636687, 5.694547, 40.548566], [2.798605, 2.808923, 24.170052], [2.796146, 2.830235, 32.359309], [2.793687, 2.851547, 40.548566], [2.843, 2.843, -0.0], [5.640376, 5.662579, 28.264681], [5.637917, 5.683891, 36.453938], [5.635458, 5.705203, 44.643195], [2.797376, 2.819579, 28.264681], [2.794917, 2.840891, 36.453938], [2.792458, 2.862203, 44.643195], [2.820805, 5.50387, 26.232924], [2.818346, 5.525182, 34.422181], [2.815887, 5.546494, 42.611438], [5.606688, 2.669529, 26.236192], [5.604229, 2.690841, 34.425449], [5.60177, 2.712153, 42.614706], [2.776405, 0.113976, 22.10718], [2.773946, 0.135288, 30.296437], [2.771487, 0.1566, 38.485694], [2.769028, 0.177912, 46.674951], [-0.011937, 2.969629, 30.293169], [-0.014396, 2.990941, 38.482426], [-0.016855, 3.012253, 46.671683]]}, "structure_after_relaxing_A": {"symbols": ["O", "O", "O", "O", "O", "O", "O", "O", "O", "O", "O", "O", "O", "O", "O", "O", "O", "O", "O", "O", "O", "O", "O", "O", "O", "O", "O", "O", "O", "O", "O", "O", "O", "Zr", "Zr", "Zr", "Ti", "Ti", "Ti", "Ti", "Ti", "Zr", "Zr", "Zr", "Sr", "Sr", "Sr", "Pb", "Pb", "Pb", "Sr", "Sr", "Pb", "Pb", "Pb", "O", "O", "O", "O", "O", "O", "O", "O", "O", "O", "O", "O", "O", "O", "O", "O", "O", "O", "O", "O", "O", "O", "O", "O", "O", "O", "O", "O", "O", "O", "O", "O", "O", "O", "O", "O", "O", "O", "O", "Zr", "Zr", "Zr", "Sn", "Sn", "Sn", "Sn", "Sn", "Sn", "Sn", "Sn", "Sn", "Sn", "Sr", "Sr", "Sr", "Sr", "Sr", "Sr", "Sr", "Sr", "Sr", "Sr", "Sr", "Sr", "Sr"], "cell": [[5.686, 0.0, 0.0], [0.0, 5.686, 0.0], [-0.051772, 0.029859, 48.737823]], "positions": [[1.160468, 1.682994, 48.413103], [1.352737, 1.549162, 7.782938], [1.342776, 1.532692, 15.827202], [4.06562, 1.310704, 8.222055], [4.056691, 1.310094, 16.269755], [1.609639, 4.522003, 48.465521], [1.58854, 4.346638, 7.867209], [1.566319, 4.331682, 15.90006], [4.301423, 4.108181, 8.306326], [4.276563, 4.106074, 16.346364], [0.301156, 0.025465, 2.073142], [0.27581, 0.052299, 10.117933], [0.261218, 0.031486, 18.157778], [2.514634, 2.87903, 1.987887], [2.530703, 2.805438, 9.993905], [2.509561, 2.805235, 18.030304], [1.299309, 1.438484, 4.289359], [1.255917, 1.454917, 12.326718], [1.248875, 1.438083, 20.347702], [4.183578, 1.248787, 3.84802], [4.153174, 1.226368, 11.886607], [4.151054, 1.237472, 19.899559], [1.477681, 4.402421, 4.241256], [1.485066, 4.416645, 12.247289], [1.462018, 4.408458, 20.293269], [4.380095, 4.218973, 3.788716], [4.382323, 4.188096, 11.807178], [4.348849, 4.200059, 19.852098], [5.375348, 5.610271, 5.979102], [5.362429, 5.590714, 14.015963], [3.127042, 2.850768, 6.106253], [3.107536, 2.837576, 14.139991], [3.123871, 2.772389, 22.154161], [-0.000878, 0.027124, -0.017066], [5.67008, 5.671671, 8.044632], [5.654046, 5.661596, 16.089704], [2.82708, 2.828671, 8.044632], [2.8086, 2.821341, 16.082702], [5.680855, 5.674034, 4.027988], [5.66212, 5.664507, 12.066948], [5.642936, 5.665332, 20.112238], [2.839677, 2.825749, 4.044895], [2.81912, 2.821507, 12.066948], [2.795916, 2.825199, 20.092663], [2.853771, 5.587727, 2.05406], [2.838612, 5.598595, 10.052706], [2.820079, 5.600831, 18.089033], [5.665906, 2.815008, 2.048363], [5.635628, 2.770502, 10.058368], [5.607004, 2.765575, 18.096413], [2.819321, 0.04745, 6.047115], [2.799628, 0.044419, 14.08119], [0.027861, 2.88708, 6.040445], [0.002611, 2.872511, 14.075528], [-0.031991, 2.85603, 22.096074], [1.156702, 1.628838, 23.932553], [1.165989, 1.641174, 32.099253], [1.164474, 1.662099, 40.279261], [3.975939, 1.15826, 24.418309], [3.981392, 1.197391, 32.619342], [3.979843, 1.222667, 40.802119], [3.990555, 1.18105, 0.188106], [1.649566, 4.472508, 23.960342], [1.6109, 4.463079, 32.099276], [1.605611, 4.48415, 40.281117], [4.430144, 3.996117, 24.468672], [4.426303, 4.019297, 32.619366], [4.420313, 4.044549, 40.802926], [4.481954, 4.024299, 0.216485], [0.293029, 0.040197, 26.240644], [0.295038, 0.055599, 34.427285], [0.29332, 0.083373, 42.604087], [2.427971, 2.871267, 26.243141], [2.424304, 2.912705, 34.416808], [2.415592, 2.934821, 42.589296], [1.175936, 1.595569, 28.555749], [1.171239, 1.62243, 36.735237], [1.168975, 1.646542, 44.907371], [4.015712, 1.193361, 27.988792], [4.011336, 1.21774, 36.166853], [4.008723, 1.246792, 44.338699], [1.581751, 4.438142, 28.55244], [1.578497, 4.464042, 36.741022], [1.569723, 4.486477, 44.905969], [4.421452, 4.03352, 27.988506], [4.418594, 4.059352, 36.172638], [4.409487, 4.089589, 44.334721], [5.339213, 5.616223, 22.0707], [5.298607, 5.600395, 30.293753], [5.294795, 5.626184, 38.48059], [5.291207, 5.640558, 46.648748], [3.169477, 2.74771, 30.307044], [3.165529, 2.769078, 38.491067], [3.163998, 2.810614, 46.645473], [5.639967, 5.628557, 24.164731], [5.639146, 5.673235, 32.359309], [5.635897, 5.696264, 40.54223], [2.798517, 2.804549, 24.200457], [2.796146, 2.830235, 32.359309], [2.792586, 2.853048, 40.54009], [2.840414, 2.848257, -0.054303], [5.641211, 5.657847, 28.267112], [5.637917, 5.683891, 36.453938], [5.632663, 5.710902, 44.62616], [2.799443, 2.814948, 28.275458], [2.794917, 2.840891, 36.453938], [2.788483, 2.86753, 44.616955], [2.819275, 5.501607, 26.241229], [2.818346, 5.525182, 34.422181], [2.813582, 5.549779, 42.597411], [5.6094, 2.65384, 26.250043], [5.604229, 2.690841, 34.425449], [5.599939, 2.7143, 42.599915], [2.783035, 0.068181, 22.089871], [2.775172, 0.132573, 30.298954], [2.771487, 0.1566, 38.485694], [2.767589, 0.18143, 46.647443], [-0.011927, 2.968499, 30.296866], [-0.014396, 2.990941, 38.482426], [-0.020958, 3.030371, 46.63902]]}}, "run_times": ["r²SCAN relaxation of a strained layer in the DFT code, 4 runs (20 atoms): 57 to 271 s each on 16 vCPUs (Intel Xeon).", "r²SCAN bands and permittivity of a strained layer in the DFT code, 2 runs (20 atoms): 168 to 170 s each on 16 vCPUs (Intel Xeon).", "r²SCAN, HSE06, dielectric-dependent hybrid and spin–orbit levels of a strained layer in the DFT code, 2 runs (20 atoms): 236 to 322 s each on 16 vCPUs (Intel Xeon).", "r²SCAN relaxation of the superlattice (120 atoms): 383 s on 16 vCPUs (Intel Xeon)."]}